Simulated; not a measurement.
{"formula": "TaRuP", "space_group": "Pnma", "property": "surface energy and work function", "of": {"face": "(2 1 0)", "termination": "P, with Ta at 0.20 Å beneath it as cut"}, "method": {"name": "r²SCAN on a slab", "program": "dft", "known_error": "In our r²SCAN tests, work functions were 0.2 eV too low on average and up to 0.7 (37 faces of 16 crystals), and five elements' mean surface energies within 21% of measurement; compounds' are untested."}, "notes": ["The surface stress is rough: in our test on one face of a metal, it went from 0.8 to 1.9 N/m with the mesh and the thickness.", "The slab is bare and stoichiometric. A learned potential (PET-OMat) chose its cut and starting positions, from which r²SCAN relaxed it. A reconstruction may have been missed, and no other thickness was tried.", "The values leave out spin–orbit coupling."], "values": {"surface_energy_J_per_m2": 2.13, "work_function_eV": 4.45, "tensile_surface_stress_averaged_over_directions_N_per_m": 2.9, "outer_atoms_move_out_from_slab_middle_A": {"P": -0.01}}, "structure": {"cell": {"a": 6.301, "b": 3.71, "c": 7.162}, "sites": [["Ta", "4c", 0.0244, 0.25, 0.1718], ["Ru", "4c", 0.1451, 0.25, 0.5636], ["P", "4c", 0.2677, 0.25, 0.8753]], "relaxed_in": "r²SCAN", "starting_structure": "a calculated one from the Materials Project", "slab": {"atoms": 60, "thickness_A": 12.0, "surface_cell": {"a": 7.16, "b": 9.73, "gamma": 90.0}}}, "ground_state": {"method": "r²SCAN", "program": "dft", "energy_above_hull_meV_per_atom": 0, "magnetic_order": "none"}, "notes_on_the_results": {"notes": ["The cut breaks 17.2 Ta–Ru (2.86 to 2.92 Å), 11.5 Ru–P (2.36 to 2.42 Å), 11.5 Ta–P (2.64 to 2.70 Å), 8.6 Ta–Ta (3.10 to 3.34 Å) and 2.9 Ru–Ru (2.76 Å) bonds per nm², for the two new faces together."]}, "run_times": {"this_property": ["The learned potential PET-OMat, first guess at the structure, which DFT may not use (12 atoms): 9 s on 4 vCPUs (AMD EPYC).", "The learned potential PET-OMat, screening and relaxations of candidate slabs, 3 runs (at most 112 atoms): from 42 s (1 face) to 4.0 min (13 faces) on 16 vCPUs (AMD EPYC), summing to 5.6 min.", "r²SCAN relaxation in a fixed cell, 3 runs (cell with vacuum): from 25 s (24 atoms, 60 k-points, 6 steps) to 2.1 min (60 atoms, 24 k-points, 7 steps) on 16 vCPUs (AMD EPYC), summing to 3.4 min.", "r²SCAN single point, 6 runs: from 15 s (12 atoms, 1,320 k-points) to 68 s (60 atoms, 48 k-points, cell with vacuum) on 16 vCPUs (AMD EPYC), summing to 3.5 min.", "Together these used 3.4 vCPU-hours.", "These runs were for 3 cuts of its faces together."]}}